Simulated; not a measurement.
{"formula": "Fr2NaFeF6", "space_group": "Fm-3m", "property": "magnetic ordering temperature, exchange couplings and magnons", "method": {"name": "r²SCAN+U (U = 2.5 eV on Fe) fit to collinear orders' energies, with a classical Monte Carlo", "program": "The DFT code and UppASD 6.0.2", "known_error": "On oxides and fluorides with a U it was mostly too low, and came within a quarter of the measured ordering temperature for 7 of 9 in our first test but only 1 of 11 in a second, where it gave 0.1 to 2 times the measured one, and it was far too high for a ferromagnetic iodide."}, "notes": ["These values belong to the calculated collinear order, which may well not be the real one, and another order would have others.", "The couplings are from the energies of collinear orders, with the relaxed crystal held. 10 runs were made, in cells of up to 40 atoms. The k-meshes have 16 to 36 points.", "The model leaves out anisotropy, which can hold a collinear order against a small gain.", "The Curie–Weiss temperature is much rougher than an ordering temperature, and can have the wrong sign where couplings compete.", "A coupling's neighbours are the number of such pairs that an atom of its first site has, on average.", "With the same couplings, quantum spins S would have mean-field and Curie–Weiss temperatures (S + 1)/S times as large as these classical ones.", "With a U the couplings and magnons may still be too strong. Classical spins order too low, which can hide that in the temperature.", "The values leave out spin–orbit coupling.", "The remaining notes are on the crystal's structure and ground state.", "Nearly all the compounds of Fr from which the hull is built are copies of like elements' compounds, so a missing competing phase is likelier than usual.", "In our tests on five chlorides and bromides, the gap in r²SCAN with a U was up to 1.5 eV too narrow. We have tested no fluoride, whose gap may be several eV too narrow.", "r²SCAN+U can choose the wrong magnetic order, or give one to a crystal that really has none."], "caution": "The crystal's structure or ground state is in some doubt; see the notes after the results.", "values": {"neel_temperature_K": null, "mean_field_temperature_K": null, "curie_weiss_temperature_K": -2.5, "model_keeps_the_order": false, "magnon_bandwidth_meV": null, "mean_spins_with_what_they_induce_μB": {"Fe": 5.0}, "chief_couplings": [{"pair": "Fe–Fe", "distance_Å": 6.27, "neighbours": 12, "spins": "67% opposed", "J_meV": -0.05}, {"pair": "Fe–Fe", "distance_Å": 8.87, "neighbours": 6, "spins": "parallel", "J_meV": 0.0}]}, "structure": {"cell": {"a": 8.871}, "sites": [["Fr", "8c", 0.25, 0.25, 0.25], ["Na", "4a", 0, 0, 0], ["Fe", "4b", 0.5, 0.5, 0.5], ["F", "24e", 0.2783, 0, 0]], "relaxed_in": "r²SCAN+U (U = 2.5 eV on Fe)", "starting_structure": "a guess, made by putting other elements into another crystal's structure, with its cell estimated from like compounds, by learned potentials and a fit to DFT's volumes"}, "ground_state": {"method": "r²SCAN+U", "program": "dft", "energy_above_hull_meV_per_atom": 14, "magnetic_order": "antiferromagnetic", "kind_of_order_is_decided_in_this_method": false}, "notes_on_the_results": {"notes": ["They are fitted to E = −Σ J e·e over pairs of unit vectors, so a positive J favours parallel spins. There are 2 couplings, out to 8.9 Å, which take in those of longer bonds. The fit misses the energies by 0.00 meV per spin, where those energies span 0.43 meV per spin.", "All of one atom's couplings add up to: Fe +0.20 meV. In such a sum each counts as positive where it favours this order. In the model, parallel spins lie 0.43 meV per spin above this order, with the structure held.", "Cooled in UppASD, the model ends in another collinear order, under 0.01 meV per spin below this order. That gain is 4.0% of the cooled state's energy. In that state the Fe–Fe pairs at 6.27 Å that are opposed in this order have a mean cosine of −0.50, and the Fe–Fe pairs at 6.27 Å that are parallel in this order have a mean cosine of 0.00.", "In a classical Monte Carlo (UppASD) the cooled state orders at 0.29 K, against 0.81 K in mean field. Since that state isn't the collinear order that was calculated, neither of its temperatures is given as a value.", "The remaining notes are on the crystal's structure and ground state.", "The crystal lies 14 meV per atom above another structure of this formula, one built by analogy with a form of Cs₂NaFeF₆, in space group R-3m.", "The magnetic order is undecided, since the lowest states are too close to rank with confidence."]}, "run_times": {"this_property": ["r²SCAN+U single point, 6 runs (spin-polarised): from 48 s (20 atoms, 32 k-points) to 3.5 min (40 atoms, 16 k-points) on 4 vCPUs (Intel Xeon), summing to 11 min.", "r²SCAN+U single point, 4 runs (40 atoms, spin-polarised): from 36 s (18 k-points) to 66 s (16 k-points) on 16 vCPUs (Intel Xeon), summing to 3.6 min.", "UppASD, classical Heisenberg Monte Carlo temperature scan with the model's ground state (2 spins and 18 couplings per cell, supercells of some thousands of spins): 30 s on 16 vCPUs (AMD EPYC).", "Together these used 1.8 vCPU-hours."]}}